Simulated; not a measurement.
{"series": "Single H atoms in oxygen vacancies in amorphous In–Ga–Zn oxide (In:Ga:Zn = 4:1:1)", "what_changes": "the site, named by the metals about the O that was taken out", "about": "These values are gathered from the members' own records, and the series may have further members that aren't given here. A pair of members is compared in the methods that have both. The methods disagree on it if two put it in opposite orders, each by more than any stated margin, and it's otherwise too close to tell if one is within that margin. Signs are counted likewise. A percentage is null where the mean size is within the margin. Agreement between methods doesn't show that they're right.", "quantities": [{"quantity": "the level (+1/−1) from the conduction edge, in eV", "methods_and_checks": ["Plane-wave PAW DFT, in periodic amorphous cells of about 72 metal atoms that a learned potential quenched and r²SCAN relaxed. r²SCAN found the structures, and the hybrids are single points there. DD-PBE0 has 1/ε∞ of exact exchange, and HISS is a double range-separated hybrid. \"HSE06, relaxed\" is no single point, but has each structure converged again in HSE06. At each charge DFT relaxed starting structures about the site, and for a full shell that stayed there a learned potential proposed more. The lowest form at the site was taken, which needn't be the lowest in the cell. Where hops were searched, it then settled, step by step, into any lower minimum that it reaches with its electrons kept, either over less than 0.2 eV or, if that minimum is no hop away, by a way no higher than its lowest hop. Values are for the settled form unless they say otherwise. Only forms with the H on metal were searched, and a hydroxyl beside trapped electrons may lie lower. Further electrons count as the defect's if a metal within 4.2 Å of the H has a good share of them, so their trap may be a new bond beside it. Some starts at −1 moved metals or an O by 1 to 3 Å to make room for one, and how fast such a form arises is unknown. The learned potential followed up only the first round of those starts, and only where that gave a new or lower form. A formation energy has the Fermi level at the conduction edge, counts O from ½O₂ and H from ½H₂ at rest, and has Kumagai and Oba's correction for a charge's images. A level (q/q′) is the Fermi level at which those charges tie. Levels are counted from the same method's conduction edge in the perfect cell, with its atoms at rest, so a negative one is in the gap and a positive one in the band. A site that has no such form, as one that traps nothing, has no value. From each method's conduction edge, 29 levels lay on average 0.57 eV higher in r²SCAN than in the RPA with G₀W₀'s edge, and 0.40 higher in HSE06 (19 and 14% of G₀W₀'s gap). DD-PBE0's and HISS's differed from the RPA's by 2 and 5% of it (root mean squares), though their gaps are 17% wider. In a larger sample r²SCAN's offset from the RPA was about 60% greater in Ga₂O₃ than in In-rich films, and HSE06's 35% (from seven and eight levels), so both probably understate a fall in levels with Ga. Shallow forms may ionise in a larger cell, and are commonest in films with little Ga. We found no measured thermodynamic level or formation energy of this defect in an amorphous film, so those and their trends with composition are unchecked. In crystalline ZnO, r²SCAN makes H on an O site a shallow donor, as is observed. Five of hydrogen's harmonic wavenumbers in crystalline ZnO and In₂O₃ were 5.3% from measured ones in r²SCAN (root mean square, with the stretches' anharmonicity taken out), which just misses our bar of 5%. This defect's two were 8% low and 5% high. HSE06's gap of amorphous InGaZnO₄ is 21% under measured ones, and DD-PBE0's and HISS's are 8 to 9% over."], "members": [{"member": "cell 1, site 134 (In2Ga2)", "note": "Its trapped form is shallow in r²SCAN.", "r²SCAN": 1.22, "HSE06": 1.12, "DD-PBE0": 0.8, "HISS": 0.9}, {"member": "cell 1, site 140 (InGa2)", "note": "Its trapped form is shallow in r²SCAN.", "r²SCAN": 1.06, "HSE06": 0.89, "DD-PBE0": 0.57, "HISS": 0.62, "HSE06, relaxed": 0.85}, {"member": "cell 1, site 98 (In4)", "note": "Its trapped form is shallow in r²SCAN.", "r²SCAN": 1.17, "DD-PBE0": 0.59, "HISS": 0.55}, {"member": "cell 2, site 136 (In4)", "note": "Its trapped form is shallow in r²SCAN.", "r²SCAN": 1.31, "HSE06": 1.2, "DD-PBE0": 0.89, "HISS": 1.01, "HSE06, relaxed": 1.16}, {"member": "cell 2, site 167 (In2Ga)", "note": "Its trapped form is shallow in r²SCAN.", "r²SCAN": 1.24, "HSE06": 1.04, "DD-PBE0": 0.72, "HISS": 0.77, "HSE06, relaxed": 1.0}, {"member": "cell 2, site 171 (In3Ga)", "r²SCAN": 1.73, "HSE06": 1.53, "DD-PBE0": 1.2, "HSE06, relaxed": 1.49}, {"member": "cell 3, site 165 (In3Ga)", "r²SCAN": 0.93, "HSE06": 0.8, "DD-PBE0": 0.48, "HISS": 0.58, "HSE06, relaxed": 0.75}, {"member": "cell 3, site 166 (In2GaZn)", "note": "Its trapped form is shallow in r²SCAN.", "r²SCAN": 1.06, "HSE06": 0.98, "DD-PBE0": 0.66, "HISS": 0.78, "HSE06, relaxed": 0.93}, {"member": "cell 3, site 84 (In3Ga)", "note": "Its trapped form is shallow in r²SCAN.", "HSE06": 0.77, "DD-PBE0": 0.45, "HISS": 0.48, "HSE06, relaxed": 0.73}, {"member": "cell 4, site 133 (In3Zn)", "note": "Its trapped form is shallow in r²SCAN.", "HSE06": 0.7, "DD-PBE0": 0.38, "HISS": 0.35, "HSE06, relaxed": 0.65}, {"member": "cell 4, site 168 (In2GaZn)", "note": "Its trapped form is shallow in r²SCAN.", "r²SCAN": 0.98, "HSE06": 0.84, "DD-PBE0": 0.51, "HISS": 0.53, "HSE06, relaxed": 0.8}, {"member": "cell 4, site 98 (In3Zn)", "note": "Its trapped form is shallow in r²SCAN.", "r²SCAN": 1.55, "HSE06": 1.44, "DD-PBE0": 1.13, "HISS": 1.24, "HSE06, relaxed": 1.39}, {"member": "cell 5, site 103 (In3)", "r²SCAN": 1.02, "HSE06": 0.85, "DD-PBE0": 0.52, "HISS": 0.49, "HSE06, relaxed": 0.82}, {"member": "cell 5, site 151 (In2Ga)", "r²SCAN": 1.61, "HSE06": 1.47, "DD-PBE0": 1.13, "HISS": 1.09}, {"member": "cell 5, site 165 (In4)", "note": "Its trapped form is shallow in r²SCAN.", "DD-PBE0": 0.47, "HISS": 0.53, "HSE06, relaxed": 0.75}, {"member": "cell 6, site 170 (In3)", "note": "Its trapped form is shallow in r²SCAN.", "r²SCAN": 1.12, "HISS": 0.67, "HSE06, relaxed": 0.89}, {"member": "cell 6, site 173 (In2GaZn)", "HSE06": 0.7, "HISS": 0.35, "HSE06, relaxed": 0.65}, {"member": "cell 6, site 86 (In3Zn)", "note": "Its trapped form is shallow in r²SCAN.", "r²SCAN": 1.08, "DD-PBE0": 0.6, "HISS": 0.63, "HSE06, relaxed": 0.83}, {"member": "cell 7, site 106 (In3)", "HSE06": 0.66, "DD-PBE0": 0.33, "HISS": 0.2, "HSE06, relaxed": 0.61}, {"member": "cell 7, site 164 (In2GaZn)", "note": "Its defect led to a lower form of the cell. Its trapped form is shallow in r²SCAN.", "r²SCAN": 0.75, "HSE06": 0.58, "DD-PBE0": 0.25, "HISS": 0.25, "HSE06, relaxed": 0.55}, {"member": "cell 7, site 169 (In4)", "note": "Its trapped form is shallow in r²SCAN.", "r²SCAN": 1.06, "DD-PBE0": 0.56, "HISS": 0.62, "HSE06, relaxed": 0.83}]}, {"quantity": "the level (+1/−1) from the conduction edge once each charge has made the most downhill of its lowest few hops, if any, in eV"}, {"quantity": "the formation energy at charge +1, in eV"}, {"quantity": "the formation energy at charge −1, in eV"}, {"quantity": "the energy of filling the same site's vacancy from H₂, from charge 0 to +1, for each H and with electrons at the conduction edge, in eV"}, {"quantity": "the energy of filling the same site's vacancy from H₂, from charge +2 to +1, for each H and with electrons at the conduction edge, in eV"}, {"quantity": "the barrier of the lowest hop found at charge +1 (H moves among the metals), in eV"}, {"quantity": "the barrier of the lowest hop found at charge +1 (from H on metal to a hydroxyl), in eV"}]}